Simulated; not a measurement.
{"formula": "AuF2", "space_group": "I4/mcm", "property": "electric field gradients and quadrupole couplings", "method": {"name": "r²SCAN", "program": "dft", "known_error": "These runs use's own PAW data, which differ from the ground state's."}, "notes": ["The gradients are for atoms at rest. Vzz is the tensor's principal value of largest size. A coupling is the size of eQVzz/h, for the isotope's tabulated quadrupole moment Q (Stone, IAEA, INDC(NDS)-0833, 2021). A site's number counts its element's sites in the structure's order.", "Spin–orbit coupling is left out, which can move the gradients at and beside Au. In our tests it moved some heavy elements' by next to nothing, and Bi's in Bi₂Se₃ by over half.", "The remaining notes are on the crystal's structure and ground state.", "With spin–orbit coupling a gap in r²SCAN is usually too narrow, so it needn't be nearer the real one than the gap without."], "caution": "The crystal's structure or ground state is in some doubt; see the notes after the results.", "structure": {"cell": {"a": 5.772, "c": 10.835}, "sites": [["Au", "4a", 0, 0, 0.25], ["Au", "4d", 0, 0.5, 0], ["F", "16l", 0.1706, 0.6706, 0.1276]], "relaxed_in": "r²SCAN", "starting_structure": "a calculated one from the Alexandria database"}, "values": {"sites": {"Au1": {"Vzz_1e21_V_per_m2": -1.36, "asymmetry": 0.0, "Vzz_axis": "along c", "isotope": "197Au", "quadrupole_coupling_size_MHz": 18.0, "highest_NQR_line_MHz": 9.0}, "Au2": {"Vzz_1e21_V_per_m2": -17.8, "asymmetry": 0.06, "Vzz_axis": "at right angles to c", "isotope": "197Au", "quadrupole_coupling_size_MHz": 236, "highest_NQR_line_MHz": 118}, "F": {"Vzz_1e21_V_per_m2": 20.5, "asymmetry": 0.3}}}, "ground_state": {"method": "r²SCAN", "program": "dft", "energy_above_hull_meV_per_atom": 82, "magnetic_order": "none"}, "notes_on_the_results": {"notes": ["By Löwdin's projections in the DFT code, Au1's d orbitals hold 9.82 electrons, and dxy + dx²−y² − (dxz + dyz)/2 − dz² is −0.05, with z along the axis of Vzz; Au2's d orbitals hold 8.90 electrons, and dxy + dx²−y² − (dxz + dyz)/2 − dz² is −0.83, with z along the axis of Vzz. These counts move charge from anions to cations, so they compare only between sites with like neighbours, and to about 0.03 electron. A positive imbalance makes Vzz more positive, but uneven p orbitals, which aren't counted, often outweigh it.", "The gradient at Au1 and Au2 is less sure than the known error says. Those of linear gold(I) were 11 to 38% too small, and those of square-planar gold(III) up to 1.9 mm/s off, most of all where the measured one is near zero.", "The remaining notes are on the crystal's structure and ground state.", "Another structure of this formula, one built by analogy with a form of AgF₂, in space group Cmce, lies 20 meV per atom below the crystal.", "In our tests on compounds of Rh, Ir, Pd, Pt or Au with oxygen or a halogen, so narrow a gap in r²SCAN was typically 45 to 65% narrower than HSE06's, which may itself be too wide."]}, "run_times": {"this_property": ["r²SCAN single point with electric field gradients (12 atoms, 200 k-points): 10 s on 4 vCPUs (Intel Xeon).", "r²SCAN single point (12 atoms, 200 k-points): 7 s on 4 vCPUs (AMD EPYC).", "Together these used 68 vCPU-seconds."]}}